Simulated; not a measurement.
{"formula": "Cs3LiU2S6", "space_group": "C2/m", "property": "electric field gradients and quadrupole couplings", "method": {"name": "r²SCAN+rVV10", "program": "dft", "known_error": "In our tests on 74 crystals, none a known magnet or with a U, 83 quadrupole couplings lay typically 10% from the measured ones, but small ones can be far off, and in four salts with nearly degenerate d orbitals Fe's Mössbauer splittings were mostly 1.6 to 3 times too large."}, "notes": ["The gradients are for atoms at rest. Vzz is the tensor's principal value of largest size. A coupling is the size of eQVzz/h, for the isotope's tabulated quadrupole moment Q (Stone, IAEA, INDC(NDS)-0833, 2021). A site's number counts its element's sites in the structure's order.", "Spin–orbit coupling is left out, which can move the gradients at and beside U. In our tests it moved some heavy elements' by next to nothing, and Bi's in Bi₂Se₃ by over half.", "The gradients are those of the magnetic state, whose order, uneven filling of the orbitals or slight distortion can give a site a gradient or an asymmetry that the structure's symmetry forbids. Where it makes a site's atoms differ, the largest is given. An NQR line leaves out the hyperfine field of that order, which would split it.", "The remaining notes are on the crystal's structure and ground state.", "A partly filled 5f shell has several states in r²SCAN, and a calculation can end in one that is up to 0.1 eV per atom above the lowest, with another gap and another ranking of the magnetic orders.", "The ground state's moments on uranium are the spins alone, without the orbital moments that spin–orbit coupling brings. The real moments on uranium, and their order, may be quite different, or they may vanish.", "r²SCAN puts the filled 5f levels of uranium too high and the empty ones too low, which can close a gap, and then makes its magnetic order unreliable.", "The ground state's two gaps alone don't show whether spin–orbit coupling has inverted the bands.", "r²SCAN+rVV10 can give a metal moments that are too large, or that the real one lacks, and can choose the wrong order."], "caution": "Some of these results are doubtful; see the notes after them.", "structure": {"cell": {"a": 7.056, "b": 12.256, "c": 8.313, "beta": 106.2}, "sites": [["Cs", "2a", 0, 0, 0], ["Cs", "4g", 0, 0.3423, 0], ["Li", "2d", 0, 0.5, 0.5], ["U", "4h", 0, 0.167, 0.5], ["S", "4i", 0.2114, 0, 0.6779], ["S", "8j", 0.2371, 0.3235, 0.6845]], "relaxed_in": "r²SCAN+rVV10", "starting_structure": "a calculated one from the Alexandria database"}, "values": {"sites": {"Cs1": {"Vzz_1e21_V_per_m2": -18.4, "asymmetry": 0.09, "isotope": "133Cs", "quadrupole_coupling_size_MHz": 1.52, "highest_NQR_line_MHz": 0.326}, "Cs2": {"Vzz_1e21_V_per_m2": -18.1, "asymmetry": 0.01, "isotope": "133Cs", "quadrupole_coupling_size_MHz": 1.5, "highest_NQR_line_MHz": 0.322}, "Li": {"Vzz_1e21_V_per_m2": 0.04}, "U": {"Vzz_1e21_V_per_m2": null}, "S1": {"Vzz_1e21_V_per_m2": -0.61, "asymmetry": 0.75, "isotope": "33S", "quadrupole_coupling_size_MHz": 1.02, "highest_NQR_line_MHz": 0.558}, "S2": {"Vzz_1e21_V_per_m2": 0.47, "asymmetry": 0.63, "isotope": "33S", "quadrupole_coupling_size_MHz": 0.795, "highest_NQR_line_MHz": 0.423}}}, "ground_state": {"method": "r²SCAN+rVV10", "program": "dft", "energy_above_hull_meV_per_atom": 13, "magnetic_order": "ferromagnetic", "kind_of_order_is_decided_in_this_method": false}, "notes_on_the_results": {"notes": ["In 10²¹ V/m², Vzz comes out as +6.96 (asymmetry 0.23) at U. That isn't given as a value, since the f shell may be partly filled, and this calculation can't be relied on for which of its orbitals are filled.", "At Cs1, Cs2, S1 and S2, a coarser mesh of k-points may change the gradient by up to a quarter, or by 0.04 × 10²¹ V/m² where it is small.", "At Li the asymmetry comes out as 0.48, with Vzz at 69° to its shortest bond (to S), and 7Li's coupling and highest NQR line as 0.039 and 0.02 MHz. Only Vzz is given as a value, and it shows only that the gradient is near zero, since in a metal so small a one may be mostly the k-mesh's noise.", "The remaining notes are on the crystal's structure and ground state.", "The magnetic order is undecided, since the lowest states are too close to rank with confidence.", "The ground state's bands, in r²SCAN+rVV10, touch or overlap only slightly, and that functional can close a real gap."]}, "run_times": {"this_property": ["r²SCAN+rVV10 single point with electric field gradients, 2 runs (12 atoms, spin-polarised): 2.0 min (240 k-points) and 3.6 min (567 k-points) on 16 vCPUs (Intel Xeon)."]}}